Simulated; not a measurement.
{"formula": "C2H5N9O", "space_group": "P2_1/c", "property": "band gap", "method": {"name": "HSE06, without phonons or spin–orbit coupling, but for the values that name the coupling", "program": "dft", "known_error": "In our tests on crystals of molecules or rare-gas atoms, HSE06's gap was 2 to 4.6 eV narrower than our G₀W₀'s and 3.8 narrower than one measured band gap, though 0.3 above one edge of absorption."}, "notes": ["HSE06's band edges were sought on its k-mesh, at points where the ground state's bands lie at or near their edges, and where its own levels pointed to a narrower gap. So a place that symmetry doesn't fix is usually taken from those bands, and is only rough.", "Coordinates of k are in the reciprocal axes of the conventional cell."], "values": {"band_gap_eV": 5.16, "gap_type": "indirect", "valence_top_at": "zone-boundary point k = (0.5, 0, 0)", "conduction_bottom_at": "near k = (0, 0.21, 0)", "least_direct_gap_eV": 5.2, "least_direct_gap_at": "zone-boundary point k = (0.5, 0, 0)", "band_gap_with_spin_orbit_eV": 5.16}, "structure": {"cell": {"a": 9.255, "b": 10.466, "c": 6.559, "beta": 90.31}, "sites": [["C", "4e", 0.1594, 0.1317, 0.4359], ["C", "4e", 0.3307, 0.5236, 0.8289], ["H", "4e", 0.1235, 0.561, 0.9372], ["H", "4e", 0.1368, 0.6413, 0.3759], ["H", "4e", 0.2851, 0.5689, 0.3211], ["H", "4e", 0.3136, 0.7324, 0.8007], ["H", "4e", 0.3432, 0.2502, 0.3563], ["O", "4e", 0.2265, 0.6456, 0.2981], ["N", "4e", 0.0305, 0.1664, 0.5048], ["N", "4e", 0.0337, 0.2049, 1.0128], ["N", "4e", 0.1562, 0.1603, 0.955], ["N", "4e", 0.1982, 0.0093, 0.3995], ["N", "4e", 0.2382, 0.2376, 0.406], ["N", "4e", 0.3722, 0.6437, 0.7903], ["N", "4e", 0.4383, 0.056, 0.2877], ["N", "4e", 0.454, 0.0198, 0.7773], ["N", "4e", 0.4914, 0.1382, 0.7767]], "relaxed_in": "r²SCAN+rVV10", "starting_structure": "a measured one from the Crystallography Open Database"}, "ground_state": {"method": "r²SCAN+rVV10", "program": "dft", "energy_above_hull_meV_per_atom": 263, "band_gap_eV": 4.14, "magnetic_order": "none"}, "notes_on_the_results": {"notes": ["Spin–orbit coupling doesn't change the gap in r²SCAN on this structure, and so is taken not to change HSE06's.", "The remaining notes are on the crystal's structure and ground state.", "Its volume ends 5% smaller than in the measured structure from which it began. The calculation leaves out thermal and zero-point expansion."]}, "run_times": {"this_property": ["HSE06 single point with band energies (68 atoms, 12 k-points, bands at 8 k-points): 30 s on 16 vCPUs (AMD EPYC).", "r²SCAN single point, 2 runs (68 atoms): 8 s (16 k-points) and 22 s (60 k-points) on 16 vCPUs.", "r²SCAN single point with band energies, 3 runs (68 atoms, 16 k-points): from 12 s (bands at 24 k-points) to 45 s (bands at 69 k-points) on 16 vCPUs, summing to 73 s.", "r²SCAN+SOC single point with band energies (68 atoms, 16 k-points, with a search for the band edges over many further k-points): 26 s on 16 vCPUs (AMD EPYC).", "Together these used 42 vCPU-minutes.", "Of these, the runs added for a study of the band edges with spin–orbit coupling (methods run: r²SCAN, r²SCAN+SOC) used 34 vCPU-minutes.", "A calculation may also rest on runs that weren't added for it."]}}